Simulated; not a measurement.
{"formula": "Ca2MgZn3Al4", "space_group": "P-4m2", "property": "optical response and colour of a metal", "method": {"name": "r²SCAN", "program": "dft", "known_error": "In our tests on 21 metals, its reflectance near 633 nm missed the measured one by 4 percentage points in the median, but by 19 to 28 in copper, TiN and AuAl₂, and in an earlier test by 38 in VN."}, "notes": ["The spectrum is that of independent particles, without local fields or spin–orbit coupling. The free electrons' damping isn't calculated, but taken as 0.1 eV. The transitions between bands are smeared by 0.1 eV, and their lifetimes, which would smooth peaks and dips, are left out.", "A reflectance is a flat surface's at normal incidence, and the colour is that of its mirror reflection in daylight. They and ε are means over polarisations. The film is free-standing and has that mean ε, and the sunlight is AM1.5G. The sphere is far smaller than the wavelength, and a value for a range is a mean over photon energy.", "The lowest plasmon is taken as the first energy at which ε₁ rises through zero with an ε₂ under 2, or under 5 if that zero is sharp. The strongest peak of energy loss can lie far higher. Over 8 eV ε₁ often grazes zero, so the plasmon can be many eV wide, and another zero could have counted. Its energy hasn't been tested against measurement."], "structure": {"cell": {"a": 4.144, "c": 11.733}, "sites": [["Ca", "2g", 0, 0.5, 0.2648], ["Mg", "1a", 0, 0, 0], ["Zn", "1b", 0.5, 0.5, 0], ["Zn", "2g", 0, 0.5, 0.6352], ["Al", "1c", 0.5, 0.5, 0.5], ["Al", "1d", 0, 0, 0.5], ["Al", "2g", 0, 0.5, 0.8492]], "relaxed_in": "r²SCAN", "starting_structure": "a calculated one from the Alexandria database"}, "values": {"unscreened_plasma_energy_of_free_electrons_eV": 5.5, "least_unscreened_plasma_energy_over_polarisations_eV": 3.61, "polarisation_of_plasmon_and_onset": "across c", "lowest_plasmon_eV": 12.77, "interband_onset_eV": null, "reflectance_percent": {"450 nm": 58, "550 nm": 58, "633 nm": 60, "650 nm": 60}, "permittivity_at_633_nm": {"ε1": -3.3, "ε2": 25}, "interband_ε2": {"0.5 eV": 28, "0.75 eV": 27, "1 eV": 26, "1.25 eV": 17, "1.5 eV": 18, "2 eV": 23, "3 eV": 17, "5 eV": 4.2}, "plasmonic_quality_−ε1/ε2_at_633_nm": 0.14, "colour_CIELAB": {"L*": 81, "a*": 1, "b*": 0, "C*": 1}, "sunlight_absorbed_by_an_opaque_piece_percent": 37, "daylight_through_a_10_nm_film_percent": 20, "width_of_hyperbolic_range_eV": 0.0, "absorption_of_a_small_sphere_in_water_um2_per_um3": {"400 to 700 nm": 13, "700 to 1350 nm": 5.8}, "mean_interband_ε2_from_800_to_2500_nm": 23}, "ground_state": {"method": "r²SCAN", "program": "dft", "energy_above_hull_meV_per_atom": 58, "magnetic_order": "none"}, "notes_on_the_results": {"notes": ["The free electrons' plasma energy is 5.50 eV (6.2 across c and 3.6 along c). The plasmon is given for light polarised across c, where the crystal conducts best. That polarisation's ε₁ first rises through zero at 1.60 eV, but with an ε₂ of 19 that is too damped to count as a plasmon. The lowest zero that is sharp, or has little loss, is the plasmon at 12.77 eV.", "Up to 8 eV, the mean ε₂ of the transitions between bands has a local peak of 26 at 1.8 eV. For light polarised across c, the ε₂ of the transitions between bands is already over 1 at 0.3 eV, the lowest energy that is looked at, so no onset is given. A clear window, in which it stays under 1 just above the plasmon, is looked for only where the plasmon lies under 5 eV.", "Between 0.5 and 5 eV, a small sphere of it in water absorbs with its most prominent peak at 1.42 eV, where its cross-section for each volume is 8.5 μm² per μm³ and ε is −5.1 + 15i for the polarisation that absorbs most. By 5 eV that cross-section has risen further, to 98. The sphere's plasmon needs ε₁ near −3.5 and a small ε₂.", "From 1.23 eV to 1.59 eV, ε₁ is negative for one polarisation and positive for another, and that is the widest of several such stretches. But to count as hyperbolic it has to be larger in size than ε₂ in both, and no such range is 0.05 eV wide. Within that stretch it comes nearest at 1.41 eV, where ε is −5.6 + 15i across c and 8.4 + 21i along c."]}, "run_times": {"this_property": ["r²SCAN single point with independent-particle optics (10 atoms, 288 k-points, 109 bands, k·p interpolation between the k-points): 93 s on 4 vCPUs (AMD EPYC)."]}}